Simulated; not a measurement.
{"property": "capture of carriers at a defect's level", "host": "monoclinic HfO₂", "formula": "HfO2", "space_group": "P2_1/c", "defect": "Zr on a site of Hf next to an interstitial H", "symbol": "Zr_Hf–H_i", "level": "(0/-1)", "method": "Every value is calculated by DFT, and not measured, in our plane-wave PAW DFT code. Each is under its method's name: the screened hybrid HSE06; DD-r²SCAN, which is r²SCAN with a share of 1/ε∞ = 0.22 of unscreened exact exchange; the middle-range hybrid HISS; or plain r²SCAN, whose gap is too narrow. The cell has 144 sites, on r²SCAN's lattice, with one mean-value k-point and smooth cutoffs centred on 510 eV (HSE06 and HISS) and 540 eV (DD-r²SCAN and r²SCAN). Each charge's start came from a search of many sites, shapes and spins in r²SCAN and HSE06, on an earlier build. HSE06 relaxed those starts. To find two states that a downhill path joins, one charge's structure is then given the other charge and relaxed. Each method relaxed both states at those spins, and followed each along the line through the minima, with closed shells kept unpolarised. Lower electronic states were searched for at both minima's structures, and not at the other points. The points take a looser SCF tolerance than the default, which moved a test's energy by under 0.2 meV. Where the carrier leaves its orbital on the defect, the difference of the two curves is extended as a straight line. Levels have Kumagai and Oba's correction (Phys. Rev. B 89, 195205), and count from that method's own band edges. The ions beyond the cell are added, as a second vibration that a point charge displaces, to the relaxation energies, Huang–Rhys factors, light, barriers and cross-sections. Cross-sections follow Alkauskas, Yan and Van de Walle (Phys. Rev. B 90, 075202), on each method's anharmonic curves. All take HSE06's electron–phonon coupling with the bands within 26 meV of the edge, uncorrected for the cell's charge, and a point charge's Sommerfeld factor at HSE06's harmonic mean mass. That analysis is by our own code. There is no spin–orbit coupling, dispersion term, vibrational entropy or narrowing of the gap by vibrations.", "lab_check": {"result": "This kind missed most of the marks that were set before it was compared with measurements. Only its levels passed. The figures are HSE06's, mostly for Si, Ge and GaN, and no gate oxide or silicon nitride was checked.", "levels": "Passed in HSE06 and DD-r²SCAN, and missed in the other two. 55 of 57 were found, and missed by 0.13 eV on average (10% of the gap), and by up to 0.67. DD-r²SCAN's missed by 0.13, HISS's by 0.18 and r²SCAN's by 0.28. Differences within a host missed by 0.14 eV, which is 90% of their mean size, though those over 0.2 eV had the right sign in 93% of pairs. The only three in oxides (Ga₂O₃ and ZnO) were all about 0.4 eV too shallow (34 to 71% of their depth). HSE06's gaps of GaN and AlN are 8% too narrow, and the other hybrids' 5 to 16% too wide. Oxides' gaps may be further off.", "relaxation_energies": "Missed. 20 were too large by 0.17 eV on average (53% of the measured mean), as an offset and not a factor, and the other hybrids' were larger still. In GaN about 0.07 eV of that comes from how the measured ones are defined. Changes within a host were good to 28%, and those over 0.1 eV had the right sign in 96% of pairs. Ten phonon energies were 37% too low, largely as they leave out the ions beyond the cell.", "light": "Missed. All 16 energies were too low, by 0.45 eV on average (17%; DD-r²SCAN's missed by 12% and HISS's by 11%) and by up to 1.3 in ZnO, though changes over 0.2 eV within a host all had the right sign. Ten widths in GaN were within 11% on average, but their order was unreliable.", "cross_sections": "Missed badly. 30 of 44 got a value. The 16 that release under three times their relaxation energy were off by a median factor of 10, and by up to 10⁵. The other 14 were off by a median factor of about 6,000, and by up to 10¹⁰ or more, nearly all too low, as were all 7 at attractive centres.", "barriers": "Missed. The cross-sections' own had a value for only 11, which missed by 0.02 eV on average, or as much as their size. Of the 16 classical barriers on the curves, 8 were under 0.1 eV, and the rest were 0.12 to 2.3 eV. So a high barrier or a small cross-section here doesn't show that the real capture is slow."}, "known_error": "A random sample, of 69 levels of 25 defects, was repeated in HSE06 in a cell about twice as large, at one k-point. In gaps over 2 eV the levels moved by 0.3% of the gap on average, the relaxation energies by 1.5% of their mean and the barriers by 5% of theirs. In narrower gaps those were 1.3%, 7% and 27%, the last mostly in a few cases. Cross-sections typically moved under twofold, but at worst by over 10⁵ (in Ge). By the later, fuller set of those repeats, about one in nine distances between the minima, and one in seven Huang–Rhys factors, moved by 10% or more. Searching 26 crossings in all coordinates changed their barriers by about 20% of their mean, and lowered 5 by over 0.1 eV. In a small cell, VASP's HSE06 repeated 172 sums of the two relaxation energies to 0.3% of their mean in the wider gaps, and to 0.5% in the narrower. In one more it ended in another electronic state, and was 55% higher. A barrier that rests on an extended curve is rough. Searching 61 defects again, with three times the random moves, found a lower state at 7 of their 183 stable charges (4%).", "definitions": "Q is the mass-weighted distance along the straight line from the higher charge's minimum (x = 0) to the lower's (x = 1). A charge's relaxation energy is its energy at the other's structure above its own minimum. Its phonon energy is from the cell's curvature along Q about that minimum, and its Huang–Rhys factor counts the phonons in its relaxation. A barrier on the curves is the least classical energy at which the two states meet, with the carrier at its band's edge. Tunnelling or a crossing off the line can make a real activation energy far lower, and a repulsive centre's field adds to it. Marcus's is (released − λ)²/4λ, for the mean relaxation energy λ, where the two are within twofold. A capture is inverted if it releases more than the final charge's relaxation energy. Light's energies are vertical ones, between the level and that band's edge. They're given where they lie in the gap and both charges keep the carrier on the defect, and don't show that it glows. A width is at half height, for a Gaussian. It takes one vibration along the line for all those in the cell, and so is narrower than they would give wherever soft and stiff ones both take part. A cross-section is for direct capture by many phonons alone, into one final structure, and is the coefficient over √(3kT/m), with the density-of-states mass. It leaves out capture through excited or hydrogen-like states, other vibrations, Auger capture and light, so a real one can be far larger. The carrier is taken to be in its band, though many oxides trap holes by themselves. A host's atom between the sites, with an empty site beside it, has sometimes just swung aside by about 1 Å, with its bonds whole. A small v is a vacancy.", "notes_with_values_in_HSE06_unless_they_name_another_method": ["In this host HSE06 traps a hole with no defect, about 0.11 eV from its band's edge. So a defect binds one only by as much as its level is deeper than that.", "Some of these results are doubtful; see the notes after them."], "band_gap_eV": {"HSE06": 5.72, "DD-r²SCAN": 6.58, "HISS": 6.58, "r²SCAN": 4.59}, "level_above_valence_band_eV": {"HSE06": 2.61, "DD-r²SCAN": 3.12, "HISS": 3.22, "r²SCAN": 1.91}, "distance_between_the_minima_u½Å": {"HSE06": 3.16, "DD-r²SCAN": 3.2, "HISS": 3.25, "r²SCAN": 3.13}, "longest_move_of_an_atom_Å": {"HSE06": 0.56, "DD-r²SCAN": 0.56, "HISS": 0.62, "r²SCAN": 0.51}, "part_of_each_relaxation_energy_from_ions_beyond_the_cell_eV": 0.28, "states": [{"charge": 0, "net_spin_μB": 1, "structure_in_HSE06": "One H lies between the sites, with 1 O at 1.79 Å and 1 Hf at 2.14 Å. One Zr lies on a 7-fold site of Hf, with 7 O at 2.05 to 2.25 Å and 1 H at 2.48 Å. Those two atoms are 2.48 Å apart.", "relaxation_energy_eV": {"HSE06": 1.61, "DD-r²SCAN": 1.74, "HISS": 1.84, "r²SCAN": 1.46}, "phonon_energy_meV": {"HSE06": 33, "DD-r²SCAN": 34, "HISS": 35, "r²SCAN": 32}, "Huang_Rhys_factor": {"HSE06": 44.0, "DD-r²SCAN": 46.0, "HISS": 48.0, "r²SCAN": 40.0}}, {"charge": -1, "net_spin_μB": 0, "structure_in_HSE06": "One H lies between the sites, with 1 Zr at 1.98 Å, 1 Hf at 2.01 Å and 4 O at 2.14 to 2.25 Å. One Zr lies on a 7-fold site of Hf, with 1 H at 1.98 Å and 7 O at 2.06 to 2.35 Å. Those two atoms are 1.98 Å apart.", "relaxation_energy_eV": {"HSE06": 2.05, "DD-r²SCAN": 2.11, "HISS": 2.17, "r²SCAN": 1.93}, "phonon_energy_meV": {"HSE06": 45, "DD-r²SCAN": 45, "HISS": 47, "r²SCAN": 43}, "Huang_Rhys_factor": {"HSE06": 43.0, "DD-r²SCAN": 44.0, "HISS": 44.0, "r²SCAN": 42.0}}], "electron_capture": {"reaction": "Zr_Hf–H_i(0) + e⁻ → Zr_Hf–H_i(-1)", "centre": "neutral", "energy_released_eV": {"HSE06": 3.11, "DD-r²SCAN": 3.46, "HISS": 3.35, "r²SCAN": 2.68}, "barrier_on_the_curves_eV": {"HSE06": 0.21, "DD-r²SCAN": 0.36, "HISS": 0.27, "r²SCAN": 0.1}, "Marcus's_barrier_eV": {"HSE06": 0.22, "DD-r²SCAN": 0.31, "HISS": 0.22, "r²SCAN": 0.14}, "emitted_light_eV": {"HSE06": 1.07, "DD-r²SCAN": 1.35, "HISS": 1.18, "r²SCAN": 0.74}, "its_width_at_0_K_eV": {"HSE06": 0.64, "DD-r²SCAN": 0.64, "HISS": 0.64}, "absorbed_light_that_frees_the_carrier_eV": {"HSE06": 4.73, "DD-r²SCAN": 5.2, "HISS": 5.2, "r²SCAN": 4.14}, "doubts_on_the_cross_section": "With the coupling at Zr_Hf–H_i(0) instead, HSE06 gives 6e-19 cm².", "direct_multiphonon_cross_section_at_300_K_cm²": {"HSE06": 4.2e-17, "DD-r²SCAN": 1.8e-18, "HISS": 1.2e-17, "r²SCAN": 5.5e-16}, "its_range_among_the_hybrids_in_decades": 1.4, "in_HSE06": {"coupling_eV_per_u½Å": 0.017, "coupling_taken_at": "Zr_Hf–H_i(-1)", "Sommerfeld_factor_at_300_K": 1.0, "coefficient_at_300_K_cm³_per_s": 3.9e-10, "cross_section_cm²": {"150 K": 1.7e-17, "450 K": 9.6e-17}, "its_activation_energy_near_300_K_eV": 0.05}}, "hole_capture": {"reaction": "Zr_Hf–H_i(-1) + h⁺ → Zr_Hf–H_i(0)", "centre": "attractive", "energy_released_eV": {"HSE06": 2.61, "DD-r²SCAN": 3.12, "HISS": 3.22, "r²SCAN": 1.91}, "barrier_rests_on_an_extended_curve_in": "r²SCAN", "barrier_on_the_curves_eV": {"HSE06": 0.28, "DD-r²SCAN": 0.54, "HISS": 0.5, "r²SCAN": 0.06}, "Marcus's_barrier_eV": {"HSE06": 0.08, "DD-r²SCAN": 0.18, "HISS": 0.18, "r²SCAN": 0.01}, "emitted_light_eV": {"HSE06": 0.99, "DD-r²SCAN": 1.38, "HISS": 1.38, "r²SCAN": 0.45}, "its_width_at_0_K_eV": {"HSE06": 0.57, "DD-r²SCAN": 0.59, "HISS": 0.62}, "absorbed_light_that_frees_the_carrier_eV": {"HSE06": 4.65, "DD-r²SCAN": 5.23, "HISS": 5.4, "r²SCAN": 3.84}, "doubts_on_the_cross_section": "With the coupling at Zr_Hf–H_i(-1) instead, HSE06 gives 2.5e-18 cm². An attractive centre often captures much faster through its hydrogen-like states. A value over 1.4e-14 cm² passes what s-wave scattering allows at 300 K, so it only shows that the capture is very fast.", "direct_multiphonon_cross_section_at_300_K_cm²": {"HSE06": 6.6e-16, "DD-r²SCAN": 7.6e-18, "HISS": 1.4e-17, "r²SCAN": 5.7e-14}, "its_range_among_the_hybrids_in_decades": 1.9, "in_HSE06": {"coupling_eV_per_u½Å": 0.02, "coupling_taken_at": "Zr_Hf–H_i(0)", "Sommerfeld_factor_at_300_K": 15.0, "coefficient_at_300_K_cm³_per_s": 4.4e-09, "cross_section_cm²": {"150 K": 6.1e-16, "450 K": 1.1e-15}, "its_activation_energy_near_300_K_eV": 0.02}}, "agreement_between_methods": {"the_level_lies": {"in the gap's lower half": "HSE06, DD-r²SCAN, HISS and r²SCAN"}, "the_lower_barrier_on_the_curves_is": {"the electron's": "HSE06, DD-r²SCAN and HISS", "neither, within 0.05 eV or both too high": "r²SCAN"}, "the_electron's_capture_is": {"inverted": "HSE06, DD-r²SCAN, HISS and r²SCAN"}, "the_hole's_capture_is": {"inverted": "HSE06, DD-r²SCAN, HISS and r²SCAN"}, "range_of_λ_among_the_hybrids_as_percent_of_its_mean": 9}, "atoms_in_HSE06": {"orbital_that_takes_the_carrier": "By Löwdin's projections at x = 0.4 and one k-point, which can make like atoms differ, it has 39% on H1 (mostly s), 14% on Hf1 (mostly d), 13% on O1 (mostly p), 6% on O4 (mostly p) and 5% on Zr1 (mostly d), and 1% on the half of the atoms that is furthest from the defect.", "bonds_and_near_distances_that_change_most_Å_from_0_to_-1": ["H1–Zr1 2.485 → 1.977", "Hf3–H1 2.981 → 2.478", "H1–O1 1.79 → 2.14", "O3–Zr1 2.140 → 2.275", "Hf4–O5 2.220 → 2.087", "Hf1–H1 2.138 → 2.009", "O8–Zr1 2.236 → 2.350"], "columns": "atom | place at x = 0, in Å from the defect's middle | move to x = 1, in Å | moments at x = 0 and 1, in μB | Bader charges likewise", "nearest_atoms": ["H1 | 0.27 1.17 0.33 | -0.48 -0.26 -0.12 | 0.38 0.00 | -0.04 -0.51", "Zr1 | -0.27 -1.17 -0.33 | 0.04 0.16 0.06 | 0.02 0.00 | 2.73 2.65", "O1 | 0.97 0.32 -1.09 | 0.17 -0.16 -0.18 | 0.15 0.00 | -1.31 -1.34", "O2 | 1.46 -2.24 -0.06 | 0.00 0.00 0.04 | 0.00 0.00 | -1.35 -1.35", "Hf1 | -0.68 1.01 2.24 | -0.01 -0.01 -0.08 | 0.14 0.00 | 2.72 2.70", "O3 | -0.92 -2.63 -1.75 | -0.01 0.04 0.00 | 0.00 0.00 | -1.40 -1.41", "O4 | 0.44 -0.60 1.62 | -0.02 -0.06 0.08 | 0.07 0.00 | -1.34 -1.34", "O5 | -1.86 -0.04 0.64 | -0.19 -0.06 0.05 | 0.03 0.00 | -1.40 -1.39", "O6 | 1.47 2.96 -0.08 | -0.02 -0.03 0.00 | 0.03 0.00 | -1.36 -1.36", "O7 | -1.40 2.52 0.86 | -0.03 0.05 0.02 | 0.06 0.00 | -1.40 -1.40", "O8 | -1.36 -2.72 0.86 | -0.01 0.00 0.01 | 0.00 0.00 | -1.40 -1.40", "O9 | -1.38 -0.10 -1.98 | 0.01 0.04 0.01 | 0.00 0.00 | -1.41 -1.41", "O10 | 1.04 2.09 2.54 | 0.00 -0.02 -0.03 | 0.02 0.00 | -1.36 -1.36", "Hf2 | 2.67 1.45 -0.80 | -0.03 -0.02 -0.02 | 0.02 0.00 | 2.77 2.76", "Hf3 | -2.49 1.44 -0.77 | 0.05 -0.02 0.03 | 0.01 0.00 | 2.77 2.76", "Hf4 | -2.92 -1.58 1.83 | -0.01 -0.01 0.02 | 0.00 0.00 | 2.77 2.77"]}, "curves_in_HSE06": {"columns": "x | Q in u½Å | the cell's energy in eV above its own minimum, of Zr_Hf–H_i(0) | of Zr_Hf–H_i(-1). Brackets mark a point that the curve leaves out, as one charge's electrons are changing their state there or before it, and a dash one that wasn't obtained.", "points": ["-1.36 | -4.30 | 2.582 | –", "-1.01 | -3.19 | 1.405 | (4.747)", "-0.67 | -2.13 | 0.613 | 3.678", "-0.33 | -1.05 | 0.143 | 2.701", "0.00 | 0.00 | 0.000 | 1.762", "0.20 | 0.63 | 0.051 | 1.217", "0.40 | 1.27 | 0.206 | 0.732", "0.60 | 1.90 | 0.467 | 0.346", "0.80 | 2.53 | 0.841 | 0.091", "1.00 | 3.16 | 1.331 | 0.000", "1.25 | 3.96 | 2.113 | 0.159", "1.48 | 4.70 | (2.986) | 0.613", "1.72 | 5.45 | (3.851) | 1.406", "1.97 | 6.24 | – | 2.596"]}, "repeats": {"HSE06_in_96_sites_at_one_k_point": {"level_above_valence_band_eV": 2.59, "distance_u½Å": 3.21, "relaxation_energies_eV": [1.61, 2.05], "barriers_eV": {"electron": 0.21, "hole": 0.27}, "sum_of_that_cell's_own_two_relaxation_energies_at_those_structures_eV": {"HSE06 in our DFT code": 3.013, "HSE06 in VASP 6.6.1, at 600 eV": 3.009, "the RPA on HSE06's orbitals, in our DFT code, for which one k-point is rough, above all in a narrow gap": 3.015}}, "HSE06_in_288_sites_at_one_k_point": {"level_above_valence_band_eV": 2.6, "distance_u½Å": 3.38, "relaxation_energies_eV": [1.61, 2.06], "barriers_eV": {"electron": 0.21, "hole": 0.29}, "cross_sections_at_300_K_cm²": {"electron": 2.6e-17, "hole": 5.3e-16}}}, "host_crystal": {"primitive_cell_Å": ["5.1136 0.0000 -0.0068", "0.0000 5.1816 0.0000", "-0.8647 0.0000 5.2237"], "supercell_matrix": [[-1, 2, -1], [1, 2, 1], [2, -1, -1]], "nearest_image_Å": 12.4, "means_over_directions_in_r²SCAN": {"optical_permittivity": 4.55, "static_permittivity": 17.6, "mean_longitudinal_optical_phonon_meV": 83}, "masses_of_one_band_and_valley_in_HSE06": {"electron": {"density_of_states": 1.6, "harmonic_mean": 1.3}, "hole": {"density_of_states": 3.1, "harmonic_mean": 2.7}}}, "notes_on_the_results": {"notes_with_values_in_HSE06_unless_they_name_another_method": ["This Zr_Hf–H_i(0) lies 0.29 eV above the lowest that was found at that charge, and so is metastable. The level between the two charges' lowest states is at 2.90 eV from the valence band's edge.", "Zr_Hf–H_i(0) is never the lowest charge (a negative U), by at least 1.13 eV: +1 and -1 are equal at 4.03 eV from the valence band's edge.", "In HISS an atom moves by over 0.6 Å, so one straight vibration describes the change only roughly."]}, "run_times": ["HSE06 relaxation and search for lower electronic states in our DFT code (145 atoms): 31 s on one H100.", "HSE06 relaxation and search for lower electronic states in our DFT code, 3 runs (145 atoms): 33 to 40 s each on one H200.", "HSE06 in our DFT code: both charges' relaxations, the points of both curves, and the searches for lower electronic states, 3 runs (97 to 289 atoms): 147 to 793 s each on one H200.", "HSE06 relaxation of the perfect supercell, and band edges in the primitive cell, in our DFT code, 3 runs (96 to 288 atoms): 12 to 42 s each on one H200.", "HSE06 electron–phonon couplings with the band edges in our DFT code, 2 runs (145 to 289 atoms): 182 to 805 s each on one H200.", "DD-r²SCAN in our DFT code: both charges' relaxations, the points of both curves, and the searches for lower electronic states (145 atoms): 290 s on one H200.", "DD-r²SCAN relaxation of the perfect supercell, and band edges in the primitive cell, in our DFT code (144 atoms): 17 s on one H200.", "HISS in our DFT code: both charges' relaxations, the points of both curves, and the searches for lower electronic states (145 atoms): 323 s on one H200.", "HISS relaxation of the perfect supercell, and band edges in the primitive cell, in our DFT code (144 atoms): 49 s on one H200.", "r²SCAN in our DFT code: both charges' relaxations, the points of both curves, and the searches for lower electronic states (145 atoms): 1,026 s on 32 vCPUs (AMD EPYC).", "r²SCAN relaxation of the perfect supercell, and band edges in the primitive cell, in our DFT code (144 atoms): 20 s on 32 vCPUs (AMD EPYC).", "two points in the RPA on HSE06's orbitals in our DFT code, in the small cell, 2 runs (97 atoms): 280 to 440 s each on one H200."]}